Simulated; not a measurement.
{"formula": "In2TaNb2S6", "space_group": "R32", "property": "electric field gradients and quadrupole couplings", "method": {"name": "r²SCAN+rVV10", "program": "dft", "known_error": "In our tests on 74 crystals, 83 quadrupole couplings of various elements lay typically 10% from the measured ones, and within 25% four times in five, though small ones can be far off."}, "notes": ["The gradients are for atoms at rest. Vzz is the tensor's principal value of largest size. A coupling is the size of eQVzz/h, for the isotope's tabulated quadrupole moment Q (Stone, IAEA, INDC(NDS)-0833, 2021).", "Spin–orbit coupling is left out, which can move the gradients at and beside In and Ta. In our tests it moved some heavy elements' by next to nothing, and Bi's in Bi₂Se₃ by over half."], "caution": "Some of these results are doubtful; see the notes after them.", "values": {"sites": {"In": {"Vzz_1e21_V_per_m2": -3.61, "asymmetry": 0.0, "Vzz_axis": "along c", "isotope": "115In", "quadrupole_coupling_size_MHz": 67.4, "highest_NQR_line_MHz": 11.2}, "Ta": {"Vzz_1e21_V_per_m2": -10.9, "asymmetry": 0.0, "isotope": "181Ta", "quadrupole_coupling_size_MHz": 839, "highest_NQR_line_MHz": 180}, "Nb": {"Vzz_1e21_V_per_m2": -2.5, "asymmetry": 0.0, "isotope": "93Nb", "quadrupole_coupling_size_MHz": 19.3, "highest_NQR_line_MHz": 3.22}, "S": {"Vzz_1e21_V_per_m2": 1.88, "asymmetry": 0.79, "isotope": "33S", "quadrupole_coupling_size_MHz": 3.15, "highest_NQR_line_MHz": 1.73}}}, "structure": {"cell": {"a": 5.795, "c": 24.474}, "sites": [["In", "6c", 0, 0, 0.1493], ["Ta", "3a", 0, 0, 0], ["Nb", "6c", 0, 0, 0.3331], ["S", "18f", 0.0011, 0.3336, 0.0635]], "relaxed_in": "r²SCAN+rVV10", "starting_structure": "a calculated one, made by putting other elements into a structure from the Materials Project or the Crystallography Open Database and relaxing it with the learned potential PET-OMat"}, "ground_state": {"method": "r²SCAN+rVV10", "program": "dft", "energy_above_hull_meV_per_atom": 16, "magnetic_order": "none"}, "notes_on_the_results": {"notes": ["By Löwdin's projections, In's p orbital along the axis of Vzz holds 0.41 electrons, and the two across it 0.38 each on average. These counts move charge from anions to cations, so they compare only between sites with like neighbours, and to about 0.03 electron. In our tests an imbalance of under 0.2 electron followed the gradient poorly.", "At Ta, Nb and S, a coarser mesh of k-points may change the gradient by up to a quarter, or by 0.04 × 10²¹ V/m² where it is small."]}, "run_times": {"this_property": ["r²SCAN+rVV10 single point with electric field gradients, 2 runs (11 atoms): 11 s (392 k-points) and 15 s (864 k-points) on 16 vCPUs (AMD EPYC).", "r²SCAN+rVV10 single point (11 atoms, 392 k-points): 13 s on 16 vCPUs (AMD EPYC).", "Together these used 10 vCPU-minutes."]}}